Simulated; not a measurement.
{"formula": "PaOSBr", "space_group": "R3m", "property": "effective masses", "method": {"name": "r²SCAN+rVV10 without spin–orbit coupling or phonons, as the bare bands' conductivity masses, averaged over each edge's carriers at 300 K", "program": "The DFT code and BoltzTraP2 26.3.1"}, "notes": ["A carrier's mass is the harmonic mean over directions.", "The distance to the next band is the least at one k-point, among the states within 0.1 eV of the edge.", "In reality an actinide's 5f bands are much changed by spin–orbit coupling and by correlation, which are left out, so the figures for any edge that is made of them are only a rough guide.", "Coordinates of k are in the reciprocal axes of the conventional cell.", "The remaining notes are on the crystal's structure and ground state.", "Few compounds of Pa have been made, so a missing competing phase is likelier than usual.", "Where empty 5f levels set the gap, that in r²SCAN+rVV10 can be far narrower than a hybrid functional's, and we haven't tested it against measurement.", "With spin–orbit coupling a gap in r²SCAN+rVV10 is usually too narrow, so it needn't be nearer the real one than the gap without."], "caution": "Some of these results are doubtful; see the notes after them.", "structure": {"cell": {"a": 3.829, "c": 20.625}, "sites": [["Pa", "3a", 0, 0, 0], ["O", "3a", 0, 0, 0.3235], ["S", "3a", 0, 0, 0.7462], ["Br", "3a", 0, 0, 0.5598]], "relaxed_in": "r²SCAN+rVV10", "starting_structure": "a calculated one from the Alexandria database"}, "values": {"electron_mass_mₑ": 8.4, "electron_masses_by_direction_mₑ": {"in the ab plane": 6.3, "along c": 26}, "electron_density_of_states_mass_mₑ": 27, "effective_density_of_conduction_states_at_300_K_per_cm3": 3.5e+21, "conduction_bottom_at": "near k = (0.33, 0.35, 0.25)", "distance_to_the_next_conduction_band_eV": 0.06, "hole_mass_mₑ": 1.6, "hole_masses_by_direction_mₑ": {"in the ab plane": 1.3, "along c": 2.9}, "hole_density_of_states_mass_mₑ": 2.7, "effective_density_of_valence_states_at_300_K_per_cm3": 1.1e+20, "valence_top_at": "Γ", "distance_to_the_next_valence_band_eV": 0.0}, "ground_state": {"method": "r²SCAN+rVV10", "program": "dft", "energy_above_hull_meV_per_atom": 4, "magnetic_order": "none"}, "notes_on_the_results": {"notes": ["Two bands meet at the valence top, to within 5 meV."], "on_the_method": {"known_error": "We have no test on bands as narrow as its electrons', whose masses depend strongly on the functional, and whose real carriers often hop as small polarons."}}, "run_times": {"this_property": ["r²SCAN+rVV10 single point with band energies, 7 runs (4 atoms, 108 k-points): from 6 s (bands at 2 k-points) to 22 s (bands at 320 k-points) on 4 vCPUs (Intel Xeon), summing to 98 s.", "BoltzTraP2, band interpolation and Boltzmann transport (4 atoms, 7 bands, 676 irreducible k-points): 33 s on 4 vCPUs (AMD EPYC).", "Together these used 8.7 vCPU-minutes."]}}